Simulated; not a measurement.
{"formula": "CuAlSiSe4", "space_group": "I-4", "property": "Bader charges", "method": {"name": "r²SCAN, with Bader's analysis of the density", "program": "our DFT code", "known_error": "In our tests on over 100 crystals, our DFT code's and VASP's mean charges of an element differed by 0.01 e in the median, and by about 0.3 e at most, in perchlorates, where our DFT code's match a calculation with all the electrons."}, "notes": ["A Bader charge is not an oxidation state: in a salt it's usually smaller, and in an alloy it also counts how the atoms share the space.", "Our own script averages the atoms' charges, and gives any maximum of the density on a bond between two like atoms of a non-metal or metalloid to those atoms.", "The remaining notes are on the crystal's structure and ground state.", "r²SCAN puts Cu's and Ag's filled d levels too high, so such a compound's gap is typically 0.6 to 1.1 eV too narrow, and can close."], "structure": {"cell": {"a": 5.627, "c": 10.281}, "sites": [["Cu", "2a", 0, 0, 0], ["Al", "2b", 0, 0, 0.5], ["Si", "2c", 0, 0.5, 0.25], ["Se", "8g", 0.2443, 0.2537, 0.367]], "relaxed_in": "r²SCAN", "starting_structure": "a calculated one, made by putting other elements into a structure from the Materials Project or the Crystallography Open Database and relaxing it with the learned potential PET-OMat"}, "values": {"mean_charges_e": {"Cu": 0.43, "Al": 2.2, "Si": 2.17, "Se": -1.2}, "mean_basin_volumes_Å3": {"Cu": 15.3, "Al": 6.5, "Si": 8.8, "Se": 33.0}}, "ground_state": {"method": "r²SCAN", "program": "our DFT code", "energy_above_hull_meV_per_atom": 9, "magnetic_order": "none"}, "run_times": {"this_property": ["Our DFT code, r²SCAN single point with Bader charges (7 atoms, 245 k-points): 14 s on 4 vCPUs (AMD EPYC)."]}}